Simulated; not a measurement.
{"formula": "NaDySe2", "space_group": "R-3m", "property": "point defect", "of": {"defect": "Zr on Dy's site"}, "method": {"name": "r²SCAN+rVV10 supercell at one k-point, searched from several starting structures in PBEsol, corrected for its size, and set against HSE06's band edges", "program": "VASP 6.6.1, with our DFT code for the band edges and the permittivity, and pydefect 0.10.1 for the correction"}, "notes": ["Charges from +1 to −3 were calculated, in a supercell of 48 atoms whose images lie 11.0 Å apart. There, at one mean-value k-point, away from Γ, VASP relaxed 18 defect structures with PBEsol, and then, with r²SCAN+rVV10, the best at each charge that the defect held. A relaxation stops, often at its first step in the second functional, once it is predicted to gain under 4 meV more in the first or 8 meV in the second, and that gain is counted. One that runs out of steps may have up to 50 meV left. The size correction (after Kumagai and Oba) uses a static permittivity of 8.8 to 15.2 by axis.", "Where Zr has a partly filled d or f shell, its levels are less sure, since r²SCAN misplaces such a shell.", "The remaining notes are on the crystal's structure and ground state.", "Dy is calculated as trivalent, with its 4f electrons held in the core, so their moment and levels are left out. Its PAW file is pslibrary's, regenerated with an added f projector that was set by agreement with VASP.", "The gap in r²SCAN+rVV10 is usually too narrow, but the 4f levels that are left out, above all Pr's and Tb's, can really lie inside a wide gap, and make the real one narrower still."], "caution": "Some of these results are doubtful; see the notes after them.", "structure": {"cell": {"a": 4.103, "c": 20.584}, "sites": [["Na", "3a", 0, 0, 0], ["Dy", "3b", 0, 0, 0.5], ["Se", "6c", 0, 0, 0.2442]], "relaxed_in": "r²SCAN+rVV10", "starting_structure": "a calculated one from the Materials Project"}, "values": {"host_band_gap_eV": 2.62, "stable_charges": [1, 0], "further_charges_may_be_stable": true, "transition_levels": [{"charges": "+1/0", "above_valence_band_eV": 1.92, "below_conduction_band_eV": 0.7, "kind": "electron localised at the defect"}], "formation_energy_with_fermi_level_at_valence_band_top_eV": {"+1": -1.62, "0": 0.3, "-1": 2.97}, "formation_energy_with_fermi_level_in_mid_gap_eV": -0.31, "growth_for_these_energies": {"favours_the_defect": "most", "chemical_potentials_from_elements_at_0_K_eV": {"Zr": -0.86, "Dy": -2.62}, "in_equilibrium_with": ["solid ZrSe from the Materials Project", "solid Na₂ZrSe₃ from the Materials Project"]}, "unpaired_electrons_outside_4f_shells": {"+1": 0, "0": 1}, "capture_of_a_carrier": {"charge_before": 0, "captures": "hole", "zero_phonon_line_eV": 1.92, "relaxation_energy_eV": 0.36, "mean_phonon_energy_meV": 22, "huang_rhys_factor": 16.6, "classical_barrier_to_nonradiative_capture_eV": 1.68, "emission_peak_if_radiative_eV": 1.56, "emission_width_at_300_K_eV": 0.33}}, "ground_state": {"method": "r²SCAN+rVV10", "program": "our DFT code", "energy_above_hull_meV_per_atom": 0, "magnetic_order_without_4f_moments": "none"}, "notes_on_the_results": {"notes": ["Aligned by the mean electrostatic potential, HSE06's valence-band top lies 0.27 eV below r²SCAN+rVV10's, and its conduction-band bottom 0.16 eV above r²SCAN+rVV10's, whose gap is 2.19 eV with the supercell's settings. The 4f electrons of Dy are held in the core, so any band edge, level or trapping that they would bring is left out. Unless it is said below, a deep level stays put while those edges move, so its depth changes by that edge's shift.", "At the level (+1/0) the electron is localised on a single Zr (one with 6 Se neighbours). Its energy is taken from the orbital that it fills, in the distorted cell with that orbital empty, since r²SCAN would spread it out, and moves with the conduction-band bottom from r²SCAN to HSE06. It isn't known whether the defect can turn negative, since no starting structure put a second electron into the first one's distortion.", "At a charge of +1, it has 6 Se at 2.73 Å, where Dy had 6 Se at 2.86 Å. At a charge of 0 the defect has the localised electron. 68% of its orbital is on one Zr. The Zr's 6 bonds to Se, of 2.73 Å, lengthen by between 0.02 and 0.07 Å.", "At a charge of 0 the defect can capture a hole from the valence-band top, which frees 1.92 eV. The atoms then move, by 2.0 amu^½ Å in mass-weighted distance, and give 0.36 eV to phonons, so the emission peaks at 1.56 eV. Of that relaxation, 0.19 eV is the correction for the cell's size, mostly for the ions' polarisation beyond it. The motion and its forces are only those within the cell. By the forces that set off that motion, the phonons' mean energy is 22 meV, and so the Huang–Rhys factor is 17. That makes the band 0.21 eV wide at half its height in the cold, and 0.33 eV at 300 K. The two states' parabolas cross 1.7 eV up, which is the classical barrier to capture without light. Any error in HSE06's gap passes into these energies. Stiff modes rule the phonons' mean energy, so the Huang–Rhys factor is a lower bound. This isn't the light of a transition within Zr's own d or f shells, which wasn't calculated. In our tests in GaN, this method's emission peaks were 0.15 to 0.9 eV too low.", "These numbers aren't settled, and are only for information. With the Fermi level at the valence-band top, the formation energy came out at 6.34 eV at a charge of −2.", "With the Fermi level at the valence-band top, the formation energy is 9.95 eV at a charge of −3. By these runs that charge is never stable, and in a larger cell the defect may not keep it.", "With the Fermi level less than 1.62 eV above the valence-band top its energy is below zero, so it would form until it had pushed the Fermi level back.", "Only the nearest neighbours are listed, so longer bonds may be left out. HSE06 often makes so wide a gap too narrow, by a few tenths of an eV or, in the widest, by over 2 eV, so levels may lie further from one edge or both than is given, and one just inside the true gap may be missed. The edges' error also passes into the formation energies of charged states, and of those with a shallow or localised carrier."], "on_the_method": {"known_error": "Twenty donors' levels were 0.15 eV from measured ones on average, but the seven deeper than 0.1 eV were 0.4 off and the worst 1.4; formation energies were 0.5 eV off for Schottky and Frenkel pairs, nearly all in halides, and a like calculation of neutral oxygen vacancies was 0.8 eV off."}}, "run_times": {"this_property": ["Our DFT code, r²SCAN single point, 2 runs (4 atoms): 6 s (108 k-points) and 8 s (400 k-points) on 4 vCPUs (AMD EPYC).", "Our DFT code, r²SCAN single point with band energies, 3 runs (4 atoms): from 6 s (108 k-points, bands at 8 k-points) to 7 s (196 k-points, bands at 4 k-points) on 4 vCPUs (AMD EPYC), summing to 20 s.", "Our DFT code, HSE06 single point (4 atoms, 108 k-points): 13 s on 16 vCPUs (AMD EPYC).", "Our DFT code, r²SCAN DFPT Γ-point phonons, permittivity and Born charges with their ground state (4 atoms, 108 k-points, 864-point k-mesh for the field's response in a reduced basis, 1,176-point k-mesh for the sum of the electric susceptibility): 4.5 min on 4 vCPUs (AMD EPYC).", "pydefect, finite-size charge corrections, 25 runs: 2 to 3 s each on 4 vCPUs (AMD EPYC), summing to 60 s.", "Its runs, timed or not, include those on the perfect crystal, and any on an element, but not those behind its hull of competing phases."]}}